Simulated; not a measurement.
{"formula": "La3ZnIn3", "space_group": "C2/m", "property": "orbital make-up of the electronic states", "method": {"name": "r²SCAN, with Löwdin's projections of the states", "program": "our DFT code", "known_error": "In our tests on 61 crystals, our DFT code and VASP agreed within 0.05 eV on a centre and 1 point on a share nine times in ten, but another choice of orbitals often changes a share by 10 to 60% of itself, and typically moves a centre by 0.1 eV, or by 0.3 for an early metal's d and 0.7 for a metal's p."}, "notes": ["Our DFT code projects the states on free atoms' orbitals, made orthogonal by Löwdin's method, and our own script averages over energy, so counts and shares are approximate.", "A shell's centre is the mean energy of the middle 80% of its filled states, over all its element's atoms, and its marks are the means around their 10% and 90% points. Its count includes its share of the bonds, so a formally empty shell has one too.", "In our tests against measurement (in arXiv:1505.05245 and arXiv:2007.11150), r²SCAN put the d states of Zn and Cd 1.6 to 3.2 eV too high.", "Energies are from the Fermi level, and states are counted down to −12 eV, or −17 for La 5d, Zn 3d, In 5s and In 5p. A shell may have gaps between its marks, so its centre is a mean and needn't be a level. Weight in a distant band can pull a mark far out, and the centre too.", "Densities of states are of both spins, and are converged to about 5%, except beside narrow peaks and in dips. Those at the Fermi level are averaged over about 0.1 eV, so beside a steep edge they take in its tail.", "The rest of the states lies in shells that aren't named, such as most elements' outer s, or in no orbital, as between the atoms. Most metals' empty p shells aren't projected on, so their neighbours' counts and shares take in part of that weight.", "The d shell of La is wide enough to take in part of the neighbours' states, so its weight in the filled states and at the Fermi level can be too high.", "The f shell of La is empty in the free atom, so its count is mixed in from other states, and its weight in the filled states and at the Fermi level depends much on the projection.", "These states are calculated without spin–orbit coupling, which would split In 5p."], "caution": "The crystal's structure or ground state is in some doubt; see the notes after the results.", "structure": {"cell": {"a": 11.648, "b": 4.834, "c": 15.753, "beta": 110.02}, "sites": [["La", "4i", 0.0486, 0, 0.3884], ["La", "4i", 0.0921, 0, 0.9163], ["La", "4i", 0.2479, 0, 0.2252], ["Zn", "4i", 0.2507, 0, 0.6061], ["In", "4i", 0.3637, 0, 0.4564], ["In", "4i", 0.3828, 0, 0.9257], ["In", "4i", 0.4549, 0, 0.7605]], "relaxed_in": "r²SCAN", "starting_structure": "a calculated one from the Alexandria database"}, "values": {"filled_shells": {"La 5d": {"electrons_per_atom": 2.1, "centre_eV": -1.51, "lower_mark_eV": -5.2, "upper_mark_eV": -0.2}, "La 4f": {"electrons_per_atom": 0.1, "centre_eV": -0.94, "lower_mark_eV": -3.4, "upper_mark_eV": -0.2}, "Zn 3d": {"electrons_per_atom": 9.9, "centre_eV": -7.2, "lower_mark_eV": -7.3, "upper_mark_eV": -7.1}, "In 5s": {"electrons_per_atom": 1.2, "centre_eV": -5.37, "lower_mark_eV": -7.1, "upper_mark_eV": -2.7}, "In 5p": {"electrons_per_atom": 2.4, "centre_eV": -1.52, "lower_mark_eV": -4.7, "upper_mark_eV": -0.4}}, "states_at_the_fermi_level_per_eV_per_atom": 0.56, "mean_states_per_eV_per_atom_in_ranges_from_the_fermi_level": {"−1.5 to 0 eV": 0.89, "−0.3 to 0 eV": 0.65, "0 to 0.3 eV": 0.64, "0 to 1.5 eV": 0.77}, "shares_at_the_fermi_level_percent": {"La 5d": 63, "In 5p": 24, "La 4f": 5, "In 5s": 1, "the rest": 7}, "states_at_the_fermi_level_per_eV_per_atom_of_its_element": {"La 5d": 0.83, "La 4f": 0.064, "Zn 3d": 0.008, "In 5s": 0.016, "In 5p": 0.31}}, "ground_state": {"method": "r²SCAN", "program": "our DFT code", "energy_above_hull_meV_per_atom": 31, "magnetic_order": "ferromagnetic", "kind_of_order_is_decided_in_this_method": false}, "notes_on_the_results": {"notes": ["Within 1.5 eV of the Fermi level the density of states, per eV and atom and averaged over about 0.1 eV, is highest (1.45) at the upper end of that range. Within 1.5 eV of the Fermi level it is lowest (0.54) at +0.05 eV.", "The remaining notes are on the crystal's structure and ground state.", "The magnetic order is undecided, since the lowest states are too close to rank with confidence. DFT often gives a metal weak moments that the real one lacks, so this one's may not be real."]}, "run_times": {"this_property": ["Our DFT code, r²SCAN single point with density of states (14 atoms, 8×8×8 k-mesh, 15×15×15 k-mesh for the density of states, spin-polarised): 12 min on 16 vCPUs (AMD EPYC)."]}}